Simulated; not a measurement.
{"material": "amorphous Ta₂Ti₂O₉ on GaN", "family": "amorphous insulators on GaN and silicon carbide", "design": {"channel": "GaN", "host": "Ta", "guest": "Ti", "share": 0.5, "nitrogen": 0}, "what": "one periodic stack of amorphous Ta₂Ti₂O₉ and GaN(0001), with two interfaces", "formula": "Ga120Ta16Ti16H18N120O81", "method": "Quenched from the melt with the learned potential PET-MAD, and partly relaxed in r²SCAN with the channel's inner planes held. The barriers use this stack's line-up, HSE06 edges for the channel, and dielectric-dependent PBE0 edges for the vibrating glass. The channel is two mirrored halves, whose backs are capped with hydrogen and face each other across a gap.", "check_against_measurements": {"summary": "Barriers for holes were compared with 18 photoemission values from three groups, mostly of simple oxides on GaN. A change of insulator within one group's values was 0.63 eV off, against 1.03 eV for predicting no change, but among the metal oxides alone it was hardly better than predicting no change. Barriers for electrons failed the same check (1.6 eV off, no better than no change), and oxynitrides, the interface's own dipole and the other properties are unchecked.", "properties": {"barrier for holes": {"bar": "missed, with an error in a change of 0.63 eV, where 0.5 was allowed and predicting no change gives 1.03", "least_change_taken_as_resolved": "0.65 eV"}}, "failed": {"barrier for electrons": "an error in a change of 1.63 eV, against a bar of 0.50 and 1.60 for predicting no change"}}, "caveats": ["The hybrid's gaps of these glasses can miss those of real films by about 2 eV either way. Silica's is 9.9 eV against a measured 8.9 (Afanas'ev and Stesmans, 2000), and MgO's barriers on GaN are 2.3 eV for holes and 0.1 for electrons, against a measured 1.2 and 2.8 (Supardan and colleagues, 2019)."], "caution": "Some of these results are doubtful; see the notes after them.", "against_photoemission": "This very pair wasn't compared. In the check's Ta₂O₅ on GaN, the insulator's conduction edge over the channel's valence edge is 0.78 eV above one group's measured value, and the barrier for holes is 0.44 eV above one group's measured value. In the check's TiO₂ on GaN, the insulator's conduction edge over the channel's valence edge is 0.53 eV above one group's measured value, and the barrier for holes is 0.34 eV above one group's measured value. This design may miss by another amount.", "quench_ps": 13.8, "barriers_ev": {"electrons": 0.971, "holes": 1.028}, "r2scan_gap_at_one_k_point_ev": 2.4, "largest_force_left_ev_angstrom": 0.042, "structure_from_learned_potential": {"lattice_angstrom": [[9.567, 5.524, 0.0], [-9.567, 5.524, 0.0], [0.0, 0.0, 46.17]], "sites_fractional": [["Ga", 0.0005, 0.5065, 0.6096], ["Ga", 0.1643, 0.8368, 0.6075], ["Ga", 0.0003, 0.0062, 0.6067], ["Ga", 0.1665, 0.3432, 0.6078], ["Ga", 0.3354, 0.6737, 0.6065], ["Ga", 0.3285, 0.1651, 0.6094], ["Ga", 0.5011, 0.5037, 0.6056], ["Ga", 0.6665, 0.8366, 0.6064], ["Ga", 0.5007, 0.0046, 0.6084], ["Ga", 0.6677, 0.3391, 0.6091], ["Ga", 0.8321, 0.6734, 0.6049], ["Ga", 0.8361, 0.172, 0.6067], ["N", 0.1658, 0.6703, 0.5944], ["N", 0.3324, 0.0017, 0.594], ["N", 0.1669, 0.1752, 0.5946], ["N", 0.3339, 0.5047, 0.5929], ["N", 0.5019, 0.8397, 0.5935], ["N", 0.497, 0.332, 0.595], ["N", 0.6651, 0.6693, 0.5922], ["N", 0.8336, 0.0052, 0.593], ["N", 0.6684, 0.1727, 0.5947], ["N", 0.8343, 0.505, 0.5942], ["N", 0.0005, 0.8398, 0.5925], ["N", 0.0012, 0.3424, 0.5935], ["Ga", 0.1659, 0.6666, 0.5518], ["Ga", 0.3332, 0.0001, 0.5519], ["Ga", 0.1672, 0.1682, 0.5519], ["Ga", 0.333, 0.5003, 0.5512], ["Ga", 0.5004, 0.8345, 0.5514], ["Ga", 0.4995, 0.3322, 0.5521], ["Ga", 0.6664, 0.6671, 0.5505], ["Ga", 0.8337, 0.0008, 0.5512], ["Ga", 0.6668, 0.1674, 0.552], ["Ga", 0.8338, 0.4999, 0.5518], ["Ga", 0.0006, 0.8344, 0.5509], ["Ga", 0.0006, 0.3351, 0.5516], ["N", 0.0, 0.5, 0.5376], ["N", 0.1667, 0.8333, 0.5376], ["N", 0.0, 0.0, 0.5376], ["N", 0.1667, 0.3333, 0.5376], ["N", 0.3333, 0.6667, 0.5376], ["N", 0.3333, 0.1667, 0.5376], ["N", 0.5, 0.5, 0.5376], ["N", 0.6667, 0.8333, 0.5376], ["N", 0.5, 0.0, 0.5376], ["N", 0.6667, 0.3333, 0.5376], ["N", 0.8333, 0.6667, 0.5376], ["N", 0.8333, 0.1667, 0.5376], ["Ga", 0.0, 0.5, 0.4952], ["Ga", 0.1667, 0.8333, 0.4952], ["Ga", 0.0, 0.0, 0.4952], ["Ga", 0.1667, 0.3333, 0.4952], ["Ga", 0.3333, 0.6667, 0.4952], ["Ga", 0.3333, 0.1667, 0.4952], ["Ga", 0.5, 0.5, 0.4952], ["Ga", 0.6667, 0.8333, 0.4952], ["Ga", 0.5, 0.0, 0.4952], ["Ga", 0.6667, 0.3333, 0.4952], ["Ga", 0.8333, 0.6667, 0.4952], ["Ga", 0.8333, 0.1667, 0.4952], ["N", 0.1667, 0.6667, 0.4813], ["N", 0.3333, 1.0, 0.4813], ["N", 0.1667, 0.1667, 0.4813], ["N", 0.3333, 0.5, 0.4813], ["N", 0.5, 0.8333, 0.4813], ["N", 0.5, 0.3333, 0.4813], ["N", 0.6667, 0.6667, 0.4813], ["N", 0.8333, 1.0, 0.4813], ["N", 0.6667, 0.1667, 0.4813], ["N", 0.8333, 0.5, 0.4813], ["N", 0.0, 0.8333, 0.4813], ["N", 1.0, 0.3333, 0.4813], ["Ga", 0.1667, 0.6667, 0.4389], ["Ga", 0.3333, 1.0, 0.4389], ["Ga", 0.1667, 0.1667, 0.4389], ["Ga", 0.3333, 0.5, 0.4389], ["Ga", 0.5, 0.8333, 0.4389], ["Ga", 0.5, 0.3333, 0.4389], ["Ga", 0.6667, 0.6667, 0.4389], ["Ga", 0.8333, 1.0, 0.4389], ["Ga", 0.6667, 0.1667, 0.4389], ["Ga", 0.8333, 0.5, 0.4389], ["Ga", 0.0, 0.8333, 0.4389], ["Ga", 1.0, 0.3333, 0.4389], ["N", 0.0, 0.5, 0.4251], ["N", 0.1667, 0.8333, 0.4251], ["N", 0.0, 0.0, 0.4251], ["N", 0.1667, 0.3333, 0.4251], ["N", 0.3333, 0.6667, 0.4251], ["N", 0.3333, 0.1667, 0.4251], ["N", 0.5, 0.5, 0.4251], ["N", 0.6667, 0.8333, 0.4251], ["N", 0.5, 0.0, 0.4251], ["N", 0.6667, 0.3333, 0.4251], ["N", 0.8333, 0.6667, 0.4251], ["N", 0.8333, 0.1667, 0.4251], ["Ga", 0.0, 0.5, 0.3827], ["Ga", 0.1667, 0.8333, 0.3827], ["Ga", 0.0, 0.0, 0.3827], ["Ga", 0.1667, 0.3333, 0.3827], ["Ga", 0.3333, 0.6667, 0.3827], ["Ga", 0.3333, 0.1667, 0.3827], ["Ga", 0.5, 0.5, 0.3827], ["Ga", 0.6667, 0.8333, 0.3827], ["Ga", 0.5, 0.0, 0.3827], ["Ga", 0.6667, 0.3333, 0.3827], ["Ga", 0.8333, 0.6667, 0.3827], ["Ga", 0.8333, 0.1667, 0.3827], ["N", 0.1667, 0.6667, 0.3688], ["N", 0.3333, 1.0, 0.3688], ["N", 0.1667, 0.1667, 0.3688], ["N", 0.3333, 0.5, 0.3688], ["N", 0.5, 0.8333, 0.3688], ["N", 0.5, 0.3333, 0.3688], ["N", 0.6667, 0.6667, 0.3688], ["N", 0.8333, 1.0, 0.3688], ["N", 0.6667, 0.1667, 0.3688], ["N", 0.8333, 0.5, 0.3688], ["N", 0.0, 0.8333, 0.3688], ["N", 1.0, 0.3333, 0.3688], ["H", 0.3333, 1.0, 0.3467], ["H", 0.1667, 0.1667, 0.3467], ["H", 0.3333, 0.5, 0.3467], ["H", 0.5, 0.8333, 0.3467], ["H", 0.6667, 0.6667, 0.3467], ["H", 0.6667, 0.1667, 0.3467], ["H", 0.8333, 0.5, 0.3467], ["H", 0.0, 0.8333, 0.3467], ["H", 1.0, 0.3333, 0.3467], ["Ga", 0.9937, 0.4916, 0.0015], ["Ga", 0.1579, 0.827, 0.9986], ["Ga", 0.9938, 0.9973, 0.0011], ["Ga", 0.1628, 0.3278, 0.9999], ["Ga", 0.3269, 0.6606, 0.9988], ["Ga", 0.3297, 0.1612, 0.0017], ["Ga", 0.4965, 0.4939, 0.9991], ["Ga", 0.6615, 0.8246, 0.0009], ["Ga", 0.4978, 0.9932, 0.9994], ["Ga", 0.6605, 0.3247, 0.0005], ["Ga", 0.8251, 0.6531, 0.9995], ["Ga", 0.8285, 0.1618, 0.0006], ["N", 0.1602, 0.6626, 0.0132], ["N", 0.3278, 0.9907, 0.0127], ["N", 0.1628, 0.1619, 0.0142], ["N", 0.3316, 0.4958, 0.0132], ["N", 0.4941, 0.8251, 0.0134], ["N", 0.4971, 0.3297, 0.0145], ["N", 0.6626, 0.6579, 0.0142], ["N", 0.8259, 0.9936, 0.0144], ["N", 0.6606, 0.1605, 0.0145], ["N", 0.8272, 0.4914, 0.0147], ["N", 0.9907, 0.8263, 0.0127], ["N", 0.9964, 0.3271, 0.0144], ["Ga", 0.1663, 0.6666, 0.0558], ["Ga", 0.3329, 0.9983, 0.0557], ["Ga", 0.1664, 0.1666, 0.0564], ["Ga", 0.3337, 0.4997, 0.0557], ["Ga", 0.4991, 0.8321, 0.0558], ["Ga", 0.5004, 0.3339, 0.0564], ["Ga", 0.6662, 0.6651, 0.0562], ["Ga", 0.8322, 0.9992, 0.0564], ["Ga", 0.6659, 0.166, 0.0563], ["Ga", 0.8324, 0.499, 0.0565], ["Ga", 0.9987, 0.8321, 0.0557], ["Ga", 0.9997, 0.3324, 0.0564], ["N", 0.0, 0.5, 0.0701], ["N", 0.1667, 0.8333, 0.0701], ["N", 0.0, 0.0, 0.0701], ["N", 0.1667, 0.3333, 0.0701], ["N", 0.3333, 0.6667, 0.0701], ["N", 0.3333, 0.1667, 0.0701], ["N", 0.5, 0.5, 0.0701], ["N", 0.6667, 0.8333, 0.0701], ["N", 0.5, 0.0, 0.0701], ["N", 0.6667, 0.3333, 0.0701], ["N", 0.8333, 0.6667, 0.0701], ["N", 0.8333, 0.1667, 0.0701], ["Ga", 0.0, 0.5, 0.1125], ["Ga", 0.1667, 0.8333, 0.1125], ["Ga", 0.0, 0.0, 0.1125], ["Ga", 0.1667, 0.3333, 0.1125], ["Ga", 0.3333, 0.6667, 0.1125], ["Ga", 0.3333, 0.1667, 0.1125], ["Ga", 0.5, 0.5, 0.1125], ["Ga", 0.6667, 0.8333, 0.1125], ["Ga", 0.5, 0.0, 0.1125], ["Ga", 0.6667, 0.3333, 0.1125], ["Ga", 0.8333, 0.6667, 0.1125], ["Ga", 0.8333, 0.1667, 0.1125], ["N", 0.1667, 0.6667, 0.1264], ["N", 0.3333, 1.0, 0.1264], ["N", 0.1667, 0.1667, 0.1264], ["N", 0.3333, 0.5, 0.1264], ["N", 0.5, 0.8333, 0.1264], ["N", 0.5, 0.3333, 0.1264], ["N", 0.6667, 0.6667, 0.1264], ["N", 0.8333, 1.0, 0.1264], ["N", 0.6667, 0.1667, 0.1264], ["N", 0.8333, 0.5, 0.1264], ["N", 0.0, 0.8333, 0.1264], ["N", 1.0, 0.3333, 0.1264], ["Ga", 0.1667, 0.6667, 0.1688], ["Ga", 0.3333, 1.0, 0.1688], ["Ga", 0.1667, 0.1667, 0.1688], ["Ga", 0.3333, 0.5, 0.1688], ["Ga", 0.5, 0.8333, 0.1688], ["Ga", 0.5, 0.3333, 0.1688], ["Ga", 0.6667, 0.6667, 0.1688], ["Ga", 0.8333, 1.0, 0.1688], ["Ga", 0.6667, 0.1667, 0.1688], ["Ga", 0.8333, 0.5, 0.1688], ["Ga", 0.0, 0.8333, 0.1688], ["Ga", 1.0, 0.3333, 0.1688], ["N", 0.0, 0.5, 0.1826], ["N", 0.1667, 0.8333, 0.1826], ["N", 0.0, 0.0, 0.1826], ["N", 0.1667, 0.3333, 0.1826], ["N", 0.3333, 0.6667, 0.1826], ["N", 0.3333, 0.1667, 0.1826], ["N", 0.5, 0.5, 0.1826], ["N", 0.6667, 0.8333, 0.1826], ["N", 0.5, 0.0, 0.1826], ["N", 0.6667, 0.3333, 0.1826], ["N", 0.8333, 0.6667, 0.1826], ["N", 0.8333, 0.1667, 0.1826], ["Ga", 0.0, 0.5, 0.225], ["Ga", 0.1667, 0.8333, 0.225], ["Ga", 0.0, 0.0, 0.225], ["Ga", 0.1667, 0.3333, 0.225], ["Ga", 0.3333, 0.6667, 0.225], ["Ga", 0.3333, 0.1667, 0.225], ["Ga", 0.5, 0.5, 0.225], ["Ga", 0.6667, 0.8333, 0.225], ["Ga", 0.5, 0.0, 0.225], ["Ga", 0.6667, 0.3333, 0.225], ["Ga", 0.8333, 0.6667, 0.225], ["Ga", 0.8333, 0.1667, 0.225], ["N", 0.1667, 0.6667, 0.2389], ["N", 0.3333, 1.0, 0.2389], ["N", 0.1667, 0.1667, 0.2389], ["N", 0.3333, 0.5, 0.2389], ["N", 0.5, 0.8333, 0.2389], ["N", 0.5, 0.3333, 0.2389], ["N", 0.6667, 0.6667, 0.2389], ["N", 0.8333, 1.0, 0.2389], ["N", 0.6667, 0.1667, 0.2389], ["N", 0.8333, 0.5, 0.2389], ["N", 0.0, 0.8333, 0.2389], ["N", 1.0, 0.3333, 0.2389], ["H", 0.3333, 1.0, 0.261], ["H", 0.1667, 0.1667, 0.261], ["H", 0.3333, 0.5, 0.261], ["H", 0.5, 0.8333, 0.261], ["H", 0.6667, 0.6667, 0.261], ["H", 0.6667, 0.1667, 0.261], ["H", 0.8333, 0.5, 0.261], ["H", 0.0, 0.8333, 0.261], ["H", 1.0, 0.3333, 0.261], ["Ta", 0.1694, 0.9442, 0.8152], ["O", 0.4219, 0.6288, 0.7015], ["O", 0.5962, 0.2826, 0.7818], ["O", 0.2038, 0.6136, 0.7957], ["O", 0.0916, 0.9941, 0.7715], ["Ta", 0.395, 0.6179, 0.7427], ["Ti", 0.8473, 0.2448, 0.8213], ["O", 0.1576, 0.3454, 0.9607], ["O", 0.9394, 0.6204, 0.9116], ["O", 0.405, 0.848, 0.8346], ["O", 0.6603, 0.7831, 0.9619], ["O", 0.9582, 0.5066, 0.7514], ["Ti", 0.9486, 0.3056, 0.8945], ["O", 0.5122, 0.4863, 0.9574], ["O", 0.4591, 0.4329, 0.8654], ["O", 0.8395, 0.7657, 0.7489], ["Ti", 0.0224, 0.9059, 0.7371], ["O", 0.9512, 0.1821, 0.8037], ["O", 0.4273, 0.7709, 0.8846], ["O", 0.0636, 0.4677, 0.9103], ["O", 0.6573, 0.1258, 0.8199], ["O", 0.6884, 0.5921, 0.7992], ["O", 0.9931, 0.5117, 0.6513], ["O", 0.3908, 0.2368, 0.9068], ["O", 0.0415, 0.0018, 0.8237], ["Ti", 0.1675, 0.9804, 0.672], ["O", 0.1287, 0.0694, 0.7098], ["O", 0.8647, 0.8041, 0.9239], ["O", 0.3542, 0.183, 0.9628], ["O", 0.8288, 0.5584, 0.6938], ["O", 0.6171, 0.8209, 0.7437], ["Ta", 0.6656, 0.075, 0.933], ["Ti", 0.9488, 0.028, 0.7909], ["Ti", 0.9825, 0.3368, 0.6691], ["O", 0.0899, 0.7688, 0.7959], ["Ta", 0.3817, 0.9172, 0.8749], ["O", 0.824, 0.304, 0.6925], ["Ti", 0.6774, 0.6695, 0.9383], ["O", 0.273, 0.5505, 0.8502], ["O", 0.3142, 0.4869, 0.9089], ["Ta", 0.8242, 0.4614, 0.9352], ["O", 0.3497, 0.6718, 0.646], ["Ta", 0.363, 0.6742, 0.8201], ["O", 0.6485, 0.4165, 0.9091], ["O", 0.5224, 0.6488, 0.8375], ["Ta", 0.4335, 0.6025, 0.8801], ["O", 0.9092, 0.3086, 0.8571], ["O", 0.747, 0.9754, 0.9173], ["Ta", 0.6878, 0.7204, 0.7728], ["Ta", 0.7356, 0.0001, 0.7287], ["Ta", 0.698, 0.3639, 0.6884], ["O", 0.9896, 0.035, 0.9622], ["Ta", 0.9398, 0.0091, 0.9244], ["O", 0.7601, 0.1778, 0.7484], ["Ti", 0.5424, 0.4881, 0.8259], ["O", 0.7722, 0.8805, 0.7967], ["O", 0.6978, 0.8399, 0.6451], ["O", 0.0605, 0.2924, 0.7004], ["O", 0.4671, 0.6748, 0.7839], ["O", 0.524, 0.987, 0.9602], ["Ta", 0.7731, 0.3418, 0.7606], ["O", 0.5962, 0.6595, 0.9034], ["Ti", 0.9552, 0.6706, 0.6676], ["O", 0.79, 0.597, 0.9592], ["Ti", 0.5301, 0.183, 0.8209], ["O", 0.8556, 0.3799, 0.7986], ["Ti", 0.2012, 0.4892, 0.9378], ["O", 0.668, 0.3907, 0.7341], ["O", 0.1027, 0.8, 0.7397], ["O", 0.1238, 0.8184, 0.6469], ["O", 0.9791, 0.8275, 0.6899], ["O", 0.3525, 0.078, 0.8043], ["Ti", 0.4694, 0.0286, 0.6844], ["O", 0.5853, 0.9974, 0.7078], ["O", 0.6477, 0.3158, 0.9592], ["O", 0.8149, 0.9623, 0.6969], ["O", 0.2525, 0.4338, 0.7435], ["O", 0.5262, 0.0314, 0.9018], ["O", 0.7865, 0.2758, 0.915], ["O", 0.2165, 0.9051, 0.8508], ["O", 0.1177, 0.8253, 0.9589], ["O", 0.8854, 0.1999, 0.6455], ["O", 0.5175, 0.2065, 0.6936], ["Ti", 0.4827, 0.3152, 0.9414], ["O", 0.1735, 0.3931, 0.648], ["Ta", 0.0679, 0.8138, 0.921], ["O", 0.09, 0.9883, 0.9082], ["O", 0.907, 0.0423, 0.7503], ["Ti", 0.5196, 0.3134, 0.8794], ["O", 0.2911, 0.6417, 0.9597], ["O", 0.6787, 0.3674, 0.6484], ["O", 0.5063, 0.0153, 0.6476], ["O", 0.807, 0.1545, 0.9617], ["O", 0.2829, 0.9403, 0.692], ["Ta", 0.3587, 0.5295, 0.6657], ["Ti", 0.5014, 0.3698, 0.7616], ["O", 0.2817, 0.1147, 0.6476], ["O", 0.9539, 0.473, 0.962], ["O", 0.6063, 0.3629, 0.8381], ["Ta", 0.2044, 0.2665, 0.7178], ["O", 0.002, 0.1801, 0.9034], ["O", 0.2318, 0.8393, 0.9026], ["O", 0.3479, 0.2573, 0.7437], ["O", 0.2811, 0.7022, 0.7436], ["O", 0.4266, 0.3861, 0.7981], ["O", 0.4628, 0.125, 0.8593], ["Ta", 0.1164, 0.6678, 0.765], ["O", 0.9965, 0.9956, 0.647], ["Ti", 0.8427, 0.8704, 0.6664], ["O", 0.3256, 0.3546, 0.6891], ["O", 0.834, 0.6931, 0.6452], ["O", 0.4947, 0.519, 0.6454], ["O", 0.5411, 0.5507, 0.7482]]}, "structure_after_r2scan": {"lattice_angstrom": [[9.567, 5.524, 0.0], [-9.567, 5.524, 0.0], [0.0, 0.0, 46.17]], "sites_fractional": [["Ga", 0.0035, 0.506, 0.6098], ["Ga", 0.1673, 0.8367, 0.6074], ["Ga", 0.0034, 0.0061, 0.6067], ["Ga", 0.1699, 0.3433, 0.608], ["Ga", 0.3381, 0.6736, 0.607], ["Ga", 0.3316, 0.1652, 0.6094], ["Ga", 0.5043, 0.5039, 0.6054], ["Ga", 0.6702, 0.8371, 0.607], ["Ga", 0.5041, 0.0049, 0.6085], ["Ga", 0.6707, 0.3388, 0.6091], ["Ga", 0.8355, 0.6734, 0.605], ["Ga", 0.839, 0.172, 0.6072], ["N", 0.1688, 0.67, 0.5944], ["N", 0.3356, 0.0018, 0.5941], ["N", 0.17, 0.1754, 0.5947], ["N", 0.3368, 0.505, 0.593], ["N", 0.5049, 0.8394, 0.5939], ["N", 0.5003, 0.3323, 0.5951], ["N", 0.6686, 0.6701, 0.5924], ["N", 0.8367, 0.0055, 0.5933], ["N", 0.6717, 0.1729, 0.5947], ["N", 0.8374, 0.5052, 0.5943], ["N", 0.0034, 0.8399, 0.5925], ["N", 0.0042, 0.3422, 0.5938], ["Ga", 0.1664, 0.6666, 0.5519], ["Ga", 0.3337, 0.0001, 0.5519], ["Ga", 0.1675, 0.1683, 0.552], ["Ga", 0.3332, 0.5004, 0.5512], ["Ga", 0.5008, 0.8344, 0.5516], ["Ga", 0.4999, 0.3322, 0.5521], ["Ga", 0.6669, 0.6674, 0.5507], ["Ga", 0.8339, 0.0008, 0.5513], ["Ga", 0.6673, 0.1675, 0.5521], ["Ga", 0.8342, 0.5001, 0.5519], ["Ga", 0.0009, 0.8345, 0.5509], ["Ga", 0.0009, 0.3351, 0.5517], ["N", 0.0, 0.5, 0.5376], ["N", 0.1667, 0.8333, 0.5376], ["N", 0.0, 0.0, 0.5376], ["N", 0.1667, 0.3333, 0.5376], ["N", 0.3333, 0.6667, 0.5376], ["N", 0.3333, 0.1667, 0.5376], ["N", 0.5, 0.5, 0.5376], ["N", 0.6667, 0.8333, 0.5376], ["N", 0.5, 0.0, 0.5376], ["N", 0.6667, 0.3333, 0.5376], ["N", 0.8333, 0.6667, 0.5376], ["N", 0.8333, 0.1667, 0.5376], ["Ga", 0.0, 0.5, 0.4952], ["Ga", 0.1667, 0.8333, 0.4952], ["Ga", 0.0, 0.0, 0.4952], ["Ga", 0.1667, 0.3333, 0.4952], ["Ga", 0.3333, 0.6667, 0.4952], ["Ga", 0.3333, 0.1667, 0.4952], ["Ga", 0.5, 0.5, 0.4952], ["Ga", 0.6667, 0.8333, 0.4952], ["Ga", 0.5, 0.0, 0.4952], ["Ga", 0.6667, 0.3333, 0.4952], ["Ga", 0.8333, 0.6667, 0.4952], ["Ga", 0.8333, 0.1667, 0.4952], ["N", 0.1667, 0.6667, 0.4813], ["N", 0.3333, 1.0, 0.4813], ["N", 0.1667, 0.1667, 0.4813], ["N", 0.3333, 0.5, 0.4813], ["N", 0.5, 0.8333, 0.4813], ["N", 0.5, 0.3333, 0.4813], ["N", 0.6667, 0.6667, 0.4813], ["N", 0.8333, 1.0, 0.4813], ["N", 0.6667, 0.1667, 0.4813], ["N", 0.8333, 0.5, 0.4813], ["N", 0.0, 0.8333, 0.4813], ["N", 1.0, 0.3333, 0.4813], ["Ga", 0.1667, 0.6667, 0.4389], ["Ga", 0.3333, 1.0, 0.4389], ["Ga", 0.1667, 0.1667, 0.4389], ["Ga", 0.3333, 0.5, 0.4389], ["Ga", 0.5, 0.8333, 0.4389], ["Ga", 0.5, 0.3333, 0.4389], ["Ga", 0.6667, 0.6667, 0.4389], ["Ga", 0.8333, 1.0, 0.4389], ["Ga", 0.6667, 0.1667, 0.4389], ["Ga", 0.8333, 0.5, 0.4389], ["Ga", 0.0, 0.8333, 0.4389], ["Ga", 1.0, 0.3333, 0.4389], ["N", 0.0, 0.5, 0.4251], ["N", 0.1667, 0.8333, 0.4251], ["N", 0.0, 0.0, 0.4251], ["N", 0.1667, 0.3333, 0.4251], ["N", 0.3333, 0.6667, 0.4251], ["N", 0.3333, 0.1667, 0.4251], ["N", 0.5, 0.5, 0.4251], ["N", 0.6667, 0.8333, 0.4251], ["N", 0.5, 0.0, 0.4251], ["N", 0.6667, 0.3333, 0.4251], ["N", 0.8333, 0.6667, 0.4251], ["N", 0.8333, 0.1667, 0.4251], ["Ga", 0.0, 0.5, 0.3827], ["Ga", 0.1667, 0.8333, 0.3827], ["Ga", 0.0, 0.0, 0.3827], ["Ga", 0.1667, 0.3333, 0.3827], ["Ga", 0.3333, 0.6667, 0.3827], ["Ga", 0.3333, 0.1667, 0.3827], ["Ga", 0.5, 0.5, 0.3827], ["Ga", 0.6667, 0.8333, 0.3827], ["Ga", 0.5, 0.0, 0.3827], ["Ga", 0.6667, 0.3333, 0.3827], ["Ga", 0.8333, 0.6667, 0.3827], ["Ga", 0.8333, 0.1667, 0.3827], ["N", 0.1667, 0.6667, 0.3688], ["N", 0.3333, 1.0, 0.3688], ["N", 0.1667, 0.1667, 0.3688], ["N", 0.3333, 0.5, 0.3688], ["N", 0.5, 0.8333, 0.3688], ["N", 0.5, 0.3333, 0.3688], ["N", 0.6667, 0.6667, 0.3688], ["N", 0.8333, 1.0, 0.3688], ["N", 0.6667, 0.1667, 0.3688], ["N", 0.8333, 0.5, 0.3688], ["N", 0.0, 0.8333, 0.3688], ["N", 1.0, 0.3333, 0.3688], ["H", 0.3333, 1.0, 0.3467], ["H", 0.1667, 0.1667, 0.3467], ["H", 0.3333, 0.5, 0.3467], ["H", 0.5, 0.8333, 0.3467], ["H", 0.6667, 0.6667, 0.3467], ["H", 0.6667, 0.1667, 0.3467], ["H", 0.8333, 0.5, 0.3467], ["H", 0.0, 0.8333, 0.3467], ["H", 1.0, 0.3333, 0.3467], ["Ga", 0.9951, 0.4928, 0.0013], ["Ga", 0.1604, 0.829, 0.9987], ["Ga", 0.9963, 0.9994, 0.0012], ["Ga", 0.1651, 0.3298, 0.0], ["Ga", 0.3294, 0.6619, 0.9987], ["Ga", 0.3316, 0.1634, 0.0016], ["Ga", 0.4988, 0.496, 0.9989], ["Ga", 0.6638, 0.8265, 0.0008], ["Ga", 0.501, 0.9956, 0.9989], ["Ga", 0.6623, 0.3267, 0.0005], ["Ga", 0.8271, 0.655, 0.9997], ["Ga", 0.8309, 0.1635, 0.0008], ["N", 0.1623, 0.6638, 0.013], ["N", 0.3307, 0.9931, 0.0125], ["N", 0.165, 0.1637, 0.0144], ["N", 0.334, 0.4976, 0.0134], ["N", 0.4965, 0.8274, 0.0132], ["N", 0.4992, 0.3318, 0.0145], ["N", 0.6646, 0.6597, 0.0141], ["N", 0.8281, 0.9951, 0.0144], ["N", 0.663, 0.1626, 0.0144], ["N", 0.8289, 0.4932, 0.0147], ["N", 0.9931, 0.8281, 0.0127], ["N", 0.9987, 0.3289, 0.0145], ["Ga", 0.1665, 0.6666, 0.0557], ["Ga", 0.3333, 0.9987, 0.0556], ["Ga", 0.1667, 0.167, 0.0565], ["Ga", 0.334, 0.5, 0.0557], ["Ga", 0.4994, 0.8325, 0.0557], ["Ga", 0.5006, 0.3342, 0.0563], ["Ga", 0.6663, 0.6653, 0.0561], ["Ga", 0.8323, 0.9994, 0.0564], ["Ga", 0.666, 0.1663, 0.0563], ["Ga", 0.8325, 0.4992, 0.0565], ["Ga", 0.9988, 0.8323, 0.0557], ["Ga", 1.0, 0.3327, 0.0564], ["N", 0.0, 0.5, 0.0701], ["N", 0.1667, 0.8333, 0.0701], ["N", 0.0, 0.0, 0.0701], ["N", 0.1667, 0.3333, 0.0701], ["N", 0.3333, 0.6667, 0.0701], ["N", 0.3333, 0.1667, 0.0701], ["N", 0.5, 0.5, 0.0701], ["N", 0.6667, 0.8333, 0.0701], ["N", 0.5, 0.0, 0.0701], ["N", 0.6667, 0.3333, 0.0701], ["N", 0.8333, 0.6667, 0.0701], ["N", 0.8333, 0.1667, 0.0701], ["Ga", 0.0, 0.5, 0.1125], ["Ga", 0.1667, 0.8333, 0.1125], ["Ga", 0.0, 0.0, 0.1125], ["Ga", 0.1667, 0.3333, 0.1125], ["Ga", 0.3333, 0.6667, 0.1125], ["Ga", 0.3333, 0.1667, 0.1125], ["Ga", 0.5, 0.5, 0.1125], ["Ga", 0.6667, 0.8333, 0.1125], ["Ga", 0.5, 0.0, 0.1125], ["Ga", 0.6667, 0.3333, 0.1125], ["Ga", 0.8333, 0.6667, 0.1125], ["Ga", 0.8333, 0.1667, 0.1125], ["N", 0.1667, 0.6667, 0.1264], ["N", 0.3333, 1.0, 0.1264], ["N", 0.1667, 0.1667, 0.1264], ["N", 0.3333, 0.5, 0.1264], ["N", 0.5, 0.8333, 0.1264], ["N", 0.5, 0.3333, 0.1264], ["N", 0.6667, 0.6667, 0.1264], ["N", 0.8333, 1.0, 0.1264], ["N", 0.6667, 0.1667, 0.1264], ["N", 0.8333, 0.5, 0.1264], ["N", 0.0, 0.8333, 0.1264], ["N", 1.0, 0.3333, 0.1264], ["Ga", 0.1667, 0.6667, 0.1688], ["Ga", 0.3333, 1.0, 0.1688], ["Ga", 0.1667, 0.1667, 0.1688], ["Ga", 0.3333, 0.5, 0.1688], ["Ga", 0.5, 0.8333, 0.1688], ["Ga", 0.5, 0.3333, 0.1688], ["Ga", 0.6667, 0.6667, 0.1688], ["Ga", 0.8333, 1.0, 0.1688], ["Ga", 0.6667, 0.1667, 0.1688], ["Ga", 0.8333, 0.5, 0.1688], ["Ga", 0.0, 0.8333, 0.1688], ["Ga", 1.0, 0.3333, 0.1688], ["N", 0.0, 0.5, 0.1826], ["N", 0.1667, 0.8333, 0.1826], ["N", 0.0, 0.0, 0.1826], ["N", 0.1667, 0.3333, 0.1826], ["N", 0.3333, 0.6667, 0.1826], ["N", 0.3333, 0.1667, 0.1826], ["N", 0.5, 0.5, 0.1826], ["N", 0.6667, 0.8333, 0.1826], ["N", 0.5, 0.0, 0.1826], ["N", 0.6667, 0.3333, 0.1826], ["N", 0.8333, 0.6667, 0.1826], ["N", 0.8333, 0.1667, 0.1826], ["Ga", 0.0, 0.5, 0.225], ["Ga", 0.1667, 0.8333, 0.225], ["Ga", 0.0, 0.0, 0.225], ["Ga", 0.1667, 0.3333, 0.225], ["Ga", 0.3333, 0.6667, 0.225], ["Ga", 0.3333, 0.1667, 0.225], ["Ga", 0.5, 0.5, 0.225], ["Ga", 0.6667, 0.8333, 0.225], ["Ga", 0.5, 0.0, 0.225], ["Ga", 0.6667, 0.3333, 0.225], ["Ga", 0.8333, 0.6667, 0.225], ["Ga", 0.8333, 0.1667, 0.225], ["N", 0.1667, 0.6667, 0.2389], ["N", 0.3333, 1.0, 0.2389], ["N", 0.1667, 0.1667, 0.2389], ["N", 0.3333, 0.5, 0.2389], ["N", 0.5, 0.8333, 0.2389], ["N", 0.5, 0.3333, 0.2389], ["N", 0.6667, 0.6667, 0.2389], ["N", 0.8333, 1.0, 0.2389], ["N", 0.6667, 0.1667, 0.2389], ["N", 0.8333, 0.5, 0.2389], ["N", 0.0, 0.8333, 0.2389], ["N", 1.0, 0.3333, 0.2389], ["H", 0.3333, 1.0, 0.261], ["H", 0.1667, 0.1667, 0.261], ["H", 0.3333, 0.5, 0.261], ["H", 0.5, 0.8333, 0.261], ["H", 0.6667, 0.6667, 0.261], ["H", 0.6667, 0.1667, 0.261], ["H", 0.8333, 0.5, 0.261], ["H", 0.0, 0.8333, 0.261], ["H", 1.0, 0.3333, 0.261], ["Ta", 0.1857, 0.9452, 0.8145], ["O", 0.4396, 0.6299, 0.7013], ["O", 0.6139, 0.2859, 0.7822], ["O", 0.2207, 0.6126, 0.7947], ["O", 0.1096, 0.9954, 0.7715], ["Ta", 0.4122, 0.6205, 0.7425], ["Ti", 0.8653, 0.2487, 0.8219], ["O", 0.1652, 0.3474, 0.9608], ["O", 0.9463, 0.6217, 0.912], ["O", 0.4192, 0.846, 0.8346], ["O", 0.6648, 0.7885, 0.9618], ["O", 0.9738, 0.5082, 0.7511], ["Ti", 0.9633, 0.3129, 0.8953], ["O", 0.5169, 0.4912, 0.9575], ["O", 0.4707, 0.4326, 0.8651], ["O", 0.8564, 0.7663, 0.7492], ["Ti", 0.0381, 0.9084, 0.7371], ["O", 0.967, 0.1823, 0.8045], ["O", 0.4285, 0.764, 0.8853], ["O", 0.0818, 0.4741, 0.9111], ["O", 0.6756, 0.1303, 0.8219], ["O", 0.7084, 0.5976, 0.7998], ["O", 0.0009, 0.5108, 0.6514], ["O", 0.398, 0.2355, 0.9068], ["O", 0.0565, 0.0006, 0.8236], ["Ti", 0.1811, 0.9816, 0.6722], ["O", 0.1453, 0.0706, 0.7094], ["O", 0.8733, 0.8083, 0.9244], ["O", 0.3547, 0.1883, 0.9628], ["O", 0.8345, 0.559, 0.6936], ["O", 0.6358, 0.8232, 0.7434], ["Ta", 0.6753, 0.0806, 0.9328], ["Ti", 0.9649, 0.0288, 0.791], ["Ti", 0.9929, 0.3364, 0.669], ["O", 0.1094, 0.7695, 0.7955], ["Ta", 0.3907, 0.9139, 0.875], ["O", 0.8377, 0.3067, 0.6935], ["Ti", 0.6853, 0.6763, 0.9383], ["O", 0.287, 0.5493, 0.8496], ["O", 0.3313, 0.4806, 0.9088], ["Ta", 0.8257, 0.4646, 0.9352], ["O", 0.3544, 0.6693, 0.6465], ["Ta", 0.3781, 0.6735, 0.8196], ["O", 0.654, 0.4189, 0.909], ["O", 0.5383, 0.6508, 0.8378], ["Ta", 0.4445, 0.6005, 0.8797], ["O", 0.9298, 0.3181, 0.8574], ["O", 0.7574, 0.9808, 0.9173], ["Ta", 0.7047, 0.7227, 0.7729], ["Ta", 0.753, 0.0029, 0.7285], ["Ta", 0.7095, 0.3633, 0.6885], ["O", 0.9961, 0.038, 0.9625], ["Ta", 0.9497, 0.0144, 0.9245], ["O", 0.7765, 0.1772, 0.7496], ["Ti", 0.5608, 0.4909, 0.8259], ["O", 0.7874, 0.8829, 0.7968], ["O", 0.7063, 0.84, 0.6456], ["O", 0.0697, 0.2905, 0.7009], ["O", 0.486, 0.6785, 0.7835], ["O", 0.5315, 0.9947, 0.9597], ["Ta", 0.7897, 0.343, 0.7607], ["O", 0.6084, 0.6645, 0.9028], ["Ti", 0.9646, 0.6715, 0.6678], ["O", 0.7926, 0.6004, 0.9594], ["Ti", 0.5464, 0.1857, 0.8213], ["O", 0.8715, 0.3815, 0.7988], ["Ti", 0.2205, 0.4909, 0.9373], ["O", 0.6814, 0.3892, 0.7343], ["O", 0.119, 0.8022, 0.7394], ["O", 0.1318, 0.8182, 0.6468], ["O", 0.9916, 0.8282, 0.69], ["O", 0.369, 0.0794, 0.8043], ["Ti", 0.4829, 0.0268, 0.6847], ["O", 0.6013, 0.9974, 0.708], ["O", 0.6484, 0.3187, 0.9594], ["O", 0.8333, 0.9664, 0.6969], ["O", 0.268, 0.4374, 0.7433], ["O", 0.5376, 0.0309, 0.901], ["O", 0.7974, 0.282, 0.9152], ["O", 0.2297, 0.9031, 0.8503], ["O", 0.1233, 0.8259, 0.959], ["O", 0.8914, 0.1991, 0.6459], ["O", 0.5306, 0.2038, 0.6945], ["Ti", 0.4846, 0.3182, 0.9413], ["O", 0.1807, 0.3917, 0.6483], ["Ta", 0.0763, 0.8164, 0.9209], ["O", 0.0992, 0.9915, 0.9086], ["O", 0.9273, 0.0443, 0.7501], ["Ti", 0.5274, 0.3113, 0.8793], ["O", 0.3036, 0.643, 0.9595], ["O", 0.6876, 0.3622, 0.6485], ["O", 0.5169, 0.0148, 0.6476], ["O", 0.8138, 0.1575, 0.9619], ["O", 0.296, 0.939, 0.6917], ["Ta", 0.3685, 0.5293, 0.6659], ["Ti", 0.5177, 0.3702, 0.7611], ["O", 0.2927, 0.1171, 0.6479], ["O", 0.9512, 0.4718, 0.9624], ["O", 0.6228, 0.3651, 0.8387], ["Ta", 0.2148, 0.2668, 0.7181], ["O", 0.018, 0.1895, 0.9044], ["O", 0.2415, 0.8427, 0.9029], ["O", 0.3616, 0.2592, 0.7437], ["O", 0.3001, 0.7066, 0.743], ["O", 0.4457, 0.3889, 0.7983], ["O", 0.4722, 0.1268, 0.8594], ["Ta", 0.1339, 0.6695, 0.7643], ["O", 0.0054, 0.9957, 0.6469], ["Ti", 0.8531, 0.8703, 0.6662], ["O", 0.3339, 0.3541, 0.6891], ["O", 0.843, 0.6934, 0.6453], ["O", 0.5027, 0.5186, 0.6453], ["O", 0.5581, 0.5519, 0.7485]]}, "definitions": "The barrier for holes is the channel's valence edge less the insulator's, and that for electrons is the insulator's conduction edge less the channel's. By our own rule, the glass's valence edge passes over one filled level for every 20 anions, which in oxides usually puts it 0.2 to 0.7 eV under the highest, and with nitrogen can put it further. Its conduction edge passes over up to as many empty levels that are spread over fewer than ten atoms.", "notes_on_the_results": {"known_limit": "Against 12 measured cases on GaN and SiC, ten of this method's conduction edges were within about 0.8 eV, as often high as low. MgO's was about 3 eV too low, and that of an oxide of Al and Ti 1.5 eV too high. So a change in the barrier for electrons between insulators was no better than predicting none. "}, "run_times": ["r²SCAN and HSE06 on the channel's crystal (4 atoms): 11 s on 16 vCPUs (Intel Xeon).", "melt, quench and vibrations of the glass with PET-MAD, 6 runs (104 atoms): 1,567 to 2,513 s each on 4 vCPUs (AMD EPYC).", "r²SCAN relaxation of the glass in the DFT code, 6 runs (104 atoms): 155 to 322 s each on 16 vCPUs (AMD EPYC, Intel Xeon).", "levels of the glass in the DFT code, once with HSE06 and twice with dielectric-dependent PBE0, 6 runs (104 atoms): 269 to 443 s each on 16 vCPUs (AMD EPYC, Intel Xeon).", "melt and quench of the insulator on the channel with PET-MAD, 10 runs (281 atoms): 1,079 to 3,515 s each on 16 vCPUs (AMD EPYC).", "r²SCAN relaxation of the stack in the DFT code, 10 runs (371 atoms): 347 to 838 s each on 16 vCPUs (AMD EPYC, Intel Xeon)."]}